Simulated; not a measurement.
{"formula": "CeZrGe2O8", "space_group": "I-4m2", "property": "refractive index and optical absorption", "method": {"name": "r²SCAN by independent particles, moved to HSE06's gap, without excitons, local fields, phonons or spin–orbit coupling", "program": "dft", "known_error": "In our tests on 54 crystals with direct gaps over 1.2 eV, it missed the refractive index measured below the gap by 3% on average, while Abbe numbers were about a quarter too high, and absorption near the edge was often only half the measured."}, "notes": ["r²SCAN misplaces the f levels of Ce, so the transitions from or to them are unreliable.", "The onsets share the error of HSE06's gap. In our three tests on gaps that end in an empty f level, HSE06 without spin–orbit coupling lay 0 to 1.1 eV above the measured optical gap.", "Coordinates of k are in the reciprocal axes of the conventional cell.", "The remaining notes are on the crystal's structure and ground state.", "The gap in r²SCAN is typically 20 to 30% too narrow, by our tests."], "caution": "Some of these results are doubtful; see the notes after them.", "values": {"refractive_index_at_long_wavelengths": 2.01, "electronic_permittivity": 4.04, "refractive_index_at_589_nm": 2.07, "refractive_index_at_589_nm_by_polarisation": {"across c": 2.06, "along c": 2.09}, "birefringence_at_long_wavelengths": 0.033, "birefringence_at_589_nm": 0.028, "abbe_number": 21, "onset_of_direct_absorption_at_1_per_μm_eV": 3.8, "onset_above_band_gap_eV": 0.01, "onset_of_direct_absorption_at_10_per_μm_eV": 3.93, "direct_absorption_at_589_nm_per_μm": 0, "efficiency_of_an_ideal_solar_cell_0.5_μm_thick_by_direct_absorption_percent": 0.3}, "structure": {"cell": {"a": 6.901, "c": 6.37}, "sites": [["Ce", "2a", 0, 0, 0], ["Zr", "2c", 0, 0.5, 0.25], ["Ge", "2b", 0, 0, 0.5], ["Ge", "2d", 0, 0.5, 0.75], ["O", "8i", 0.1933, 0, 0.679], ["O", "8i", 0.3208, 0, 0.0568]], "relaxed_in": "r²SCAN", "starting_structure": "a calculated one from the Alexandria database"}, "ground_state": {"method": "r²SCAN", "program": "dft", "energy_above_hull_meV_per_atom": 53, "magnetic_order": "none"}, "notes_on_the_results": {"notes": ["Every transition is moved up by 1.51 eV, which makes the least direct gap 3.80 eV, as in HSE06. That is also its band gap, to within 0.02 eV.", "The transition across r²SCAN's least direct gap, at the zone-boundary point k = (0.5, 0, 0.5), is weak: its Kane energy 2|p|²/m is 0.05 eV, as a mean over polarisations (0.08 across c and 0.00 along c). That is summed over the 2 transitions within about 0.03 eV of the lowest. No transition at that point up to 3.0 eV higher has a mean Kane energy of 1 eV.", "The polarisations' onsets lie close together: their spread, from where one reaches 1 per μm to where all do, is 0.05 eV.", "Up to 11 eV, the mean ε₂, smoothed by 0.1 eV, has peaks of 3.6 at 4.5 eV, 4.5 at 8.3 eV and 4.8 at 9.5 eV.", "Spin–orbit coupling, which is left out, narrows the least direct gap by 0.13 eV, and may move the onsets by as much."]}, "run_times": {"this_property": ["HSE06 single point with band energies (12 atoms, 4×4×4 k-mesh, bands at 2 k-points): 50 s on 16 vCPUs (Intel Xeon).", "r²SCAN single point with independent-particle optics (12 atoms, 5×5×5 k-mesh, 102 bands, k·p interpolation between the k-points): 48 s on 4 vCPUs (Intel Xeon).", "r²SCAN single point with independent-particle optics (12 atoms, 5×5×5 k-mesh, 1 k-point for the optics, 35 empty bands): 17 s on 4 vCPUs (Intel Xeon).", "Together these used 18 vCPU-minutes."]}}